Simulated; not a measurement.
{"formula": "Li5AlO4", "space_group": "Pmmn", "property": "band gap under pressure", "method": {"name": "r²SCAN, from cells of slightly less and more volume with the shape and atoms relaxed, at 0 K", "program": "dft", "known_error": "In our tests of r²SCAN on nine mostly stiff crystals without moments, the gap's dE/d ln V was on average 1.0 eV from the measured one and its dE/dP 7 meV per GPa, though a soft crystal's error per GPa can be many times that."}, "notes": ["The remaining notes are on the crystal's structure and ground state.", "A real form can lie above another if it is made at high pressure or temperature. DFT can also misrank two forms, as r²SCAN puts rutile above anatase, and hcp Co above bcc.", "The gap in r²SCAN is typically 20 to 30% too narrow, by our tests."], "values": {"gap_slope_with_pressure_meV_per_GPa": 72.0, "gap_slope_with_log_volume_eV": -6.29, "least_direct_gap_slope_with_log_volume_eV": -6.18, "hydrostatic_bulk_modulus_GPa": 87.5}, "structure": {"origin_choice": 2, "cell": {"a": 6.272, "b": 6.386, "c": 4.594}, "sites": [["Li", "2a", 0.25, 0.25, 0.2062], ["Li", "8g", 0.011, 0.5524, 0.2544], ["Al", "2b", 0.25, 0.75, 0.7752], ["O", "4e", 0.25, 0.5173, 0.9847], ["O", "4f", 0.5133, 0.25, 0.4308]], "relaxed_in": "r²SCAN", "starting_structure": "a calculated one from the Materials Project"}, "ground_state": {"method": "r²SCAN", "program": "dft", "energy_above_hull_meV_per_atom": 6, "band_gap_eV": 5.77, "magnetic_order": "none"}, "notes_on_the_results": {"notes": ["With 2% less and more volume (steps of 0.02 in ln V), and the shape and atoms relaxed, the pressure changes by +1.82 and −1.68 GPa, which is a bulk modulus of 87.5 GPa. Each 1% of volume changes a by 0.32%, b by 0.35% and c by 0.33%.", "The r²SCAN gap changes by +126 meV when squeezed and by −126 meV when stretched, so dE/d ln V is −6.29 eV and dE/dP is 72.0 meV per GPa.", "The least direct gap changes by +123 meV when squeezed and by −125 meV when stretched, so its dE/d ln V is −6.18 eV and its dE/dP is 70.7 meV per GPa.", "The remaining notes are on the crystal's structure and ground state.", "The crystal lies 6 meV per atom above another structure of this formula, one from the Materials Project in space group Pbca."]}, "run_times": {"this_property": ["r²SCAN relaxation in a fixed cell, 6 runs (20 atoms, 200 k-points): from 6 s (1 step) to 15 s (5 steps) on 16 vCPUs (AMD EPYC), summing to 58 s.", "r²SCAN single point with band energies, 3 runs (20 atoms, 48 k-points, bands at 59 k-points): 5 to 6 s each on 16 vCPUs (AMD EPYC), summing to 16 s.", "Together these used 20 vCPU-minutes."]}}